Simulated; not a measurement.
{"formula": "RbBaPS4", "space_group": "Pnma", "property": "relaxed structure and formation energy", "method": {"name": "r²SCAN+rVV10", "program": "dft", "known_error": "On compounds with a large volume per atom in our tests, it missed measured formation enthalpies by 0.06 eV per atom and volumes by 1.7% on average. Its competing phases and elements may have used any of our builds. Put on one zero, their energies agreed within 0.13 meV per atom in nine of ten, but about one magnetic run in fifty ended in another state."}, "notes": ["A learned potential took the relaxation's first steps, and DFT finished it. No distortion of lower symmetry was looked for, except any that an order of spins or orbitals brings, so the crystal may be unstable against one.", "The hull is built from a list of measured and predicted phases of these elements, in the same method. Most of those were relaxed by a learned potential and then loosely by DFT, which in a few left the potential's cell as it was.", "A label such as S1 counts that element's sites, in the structure's order.", "The formation energy is relative to bcc Rb, bcc Ba, black P (measured enthalpies usually start from red P or else from white P, which lies higher) and orthorhombic S₈.", "Our list of phases has no other structure of this formula, so none was compared.", "The gap in r²SCAN+rVV10 is typically 20 to 30% too narrow, by our tests."], "values": {"formation_energy_eV_per_atom": -1.425, "energy_above_hull_meV_per_atom": 0, "cohesive_energy_eV_per_atom": 4.13, "band_gap_eV": 2.52, "gap_is_direct": false, "least_direct_gap_eV": 2.55, "density_g_per_cm3": 3.29, "volume_Å3_per_atom": 27.54, "magnetic_order": "none", "dimensions_of_bonding": 3, "is_polar": false, "nearest_neighbours_Å": {"P–S": 2.04, "Ba–S": 3.13, "Rb–S": 3.43}, "neighbours": {"Rb": "10 S at 3.43 to 3.83 Å [1 more S at 4.28 Å]", "Ba": "9 S at 3.13 to 3.44 Å and 1 P at 3.46 Å [1 more P at 3.82 Å]", "P": "4 S (2 at 2.04 and 2 at 2.05 Å) and 1 Ba at 3.46 Å", "S1": "1 P at 2.05 Å, 3 Ba (1 at 3.23 and 2 at 3.44 Å) and 2 Rb at 3.45 and 3.82 Å", "S2": "1 P at 2.05 Å, 2 Ba at 3.13 and 3.33 Å and 2 Rb at 3.43 Å", "S3": "1 P at 2.04 Å, 2 Ba at 3.20 and 3.34 Å and 3 Rb (1 at 3.52, 1 at 3.66 and 1 at 3.83 Å)"}, "shortest_distances_of_other_pairs_Å": {"Rb–P": 3.73}, "lowest_mixture_of_other_formulas": [{"formula": "Ba3P2S8", "space_group": "P2_1/c", "share_of_atoms": 0.619, "formation_energy_eV_per_atom": -1.516, "structure_is_from": "the Materials Project"}, {"formula": "Rb3PS4", "space_group": "Pnma", "share_of_atoms": 0.381, "formation_energy_eV_per_atom": -1.205, "structure_is_from": "the Materials Project"}], "energy_above_that_mixture_meV_per_atom": -28}, "structure": {"cell": {"a": 11.433, "b": 6.711, "c": 10.051}, "sites": [["Rb", "4c", 0.0853, 0.25, 0.1558], ["Ba", "4c", 0.1496, 0.25, 0.6041], ["P", "4c", 0.3153, 0.25, 0.892], ["S", "4c", 0.4095, 0.25, 0.0658], ["S", "4c", 0.4202, 0.25, 0.7266], ["S", "8d", 0.213, 0.0018, 0.8831]], "relaxed_in": "r²SCAN+rVV10", "before_relaxation": {"source": "a calculated one from the Materials Project", "space_group": "Pnma", "cell": {"a": 11.728, "b": 6.833, "c": 10.214}, "sites": [["Rb", "4c", 0.0843, 0.25, 0.1542], ["Ba", "4c", 0.149, 0.25, 0.6056], ["P", "4c", 0.3159, 0.25, 0.8926], ["S", "4c", 0.4098, 0.25, 0.0637], ["S", "4c", 0.4185, 0.25, 0.7286], ["S", "8d", 0.2159, 0.0055, 0.8846]]}}, "notes_on_the_results": {"notes": ["Through its 9 S, Ba shares a face with 1 P, edges with 2 Ba and 3 P, and corners with 8 Ba. Through its 4 S, P shares a face with 1 Ba, and edges with 3 Ba. That count leaves out Rb.", "The relaxed crystal is itself among the listed phases, one from the Materials Project, and the Materials Project or the COD lists a sample in its space group.", "No moments survive from a start with parallel spins.", "The band gap is indirect, from a point near k = (0, 0, 0.33) to Γ. At their nearest, the two edges' k-points lie 0.21 Å⁻¹ apart. The least direct gap lies at Γ. Here k is in the reciprocal axes of the conventional cell."]}, "run_times": {"relaxation_and_ground_state": ["The learned potential PET-MAD, first guess at the structure, which DFT may not use (28 atoms): 11 s on 4 vCPUs (AMD EPYC).", "r²SCAN+rVV10 single point, 2 runs (28 atoms): 10 s (54 k-points) and 14 s (12 k-points, spin-polarised) on 16 vCPUs (AMD EPYC).", "r²SCAN+rVV10 relaxation (28 atoms, 12 k-points, 6 steps): 16 s on 16 vCPUs (AMD EPYC).", "r²SCAN+rVV10 single point with band energies, 2 runs (28 atoms, 12 k-points): 12 s (bands at 15 k-points) and 31 s (bands at 48 k-points) on 16 vCPUs (AMD EPYC).", "Together these used 23 vCPU-minutes."]}}